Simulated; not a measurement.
{"formula": "La2O2Te", "space_group": "I4/mmm", "property": "relaxed structure and ground state", "method": {"name": "MS2", "program": "VASP 6.6.1", "in_general": "The crystal is relaxed with density functional theory in VASP, a plane-wave PAW code, using MS2, a meta-GGA functional, with spin. DFT starts from a learned potential's guess (PET-MAD or PET-OMat) where that lies near the starting structure, and from the starting structure too where the guess goes far. A few collinear magnetic orders are tried wherever a moment survives, and the relaxation keeps the starting symmetry unless such an order lowers it. All this is at 0 K, for perfectly ordered crystals, without zero-point energy, spin–orbit coupling, a Hubbard U or long-range dispersion forces. VASP gives the energies, forces and stresses, and our own optimiser moves the atoms and the cell, with the stress corrected for the finite cutoff. In our tests, runs on one structure settled in states up to 0.17 eV per atom apart, and volumes were up to 8% too small.", "caveats": ["Spin–orbit coupling, which is left out, may narrow this gap. In our tests on 257 tellurides, pooled over methods from PBE and r²SCAN to hybrids and G₀W₀, it took 0.2 eV off the gap in the median, and up to 0.6."]}, "structure": {"cell": {"a": 4.105, "c": 13.059}, "sites": [["La", "4e", 0, 0, 0.3409], ["O", "4d", 0, 0.5, 0.25], ["Te", "2a", 0, 0, 0]], "relaxed_in": "MS2", "starting_structure": "a measured one from the Crystallography Open Database", "before_relaxation": {"space_group": "I4/mmm", "cell": {"a": 4.123, "c": 13.096}, "sites": [["La", "4e", 0, 0, 0.3417], ["O", "4d", 0, 0.5, 0.25], ["Te", "2a", 0, 0, 0]]}}, "values": {"volume_Å3_per_atom": 22.0, "density_g_per_cm3": 6.6, "formation_energy_eV_per_atom": -3.115, "band_gap_eV": 2.27, "least_direct_gap_eV": 2.42, "magnetic_order": "none"}, "measured": ["Measured at an unlisted temperature: a = 4.123 Å and c = 13.096 Å (Weber and Schleid, Zeitschrift für anorganische und allgemeine Chemie 625, 1833, 1999; COD 1522145). The relaxed volume is 1.1% smaller. In the measured cell, the relaxed fractional coordinates put every atom within 0.01 Å of its measured place."], "notes_on_the_results": {"notes": ["Relaxed La₂O₂Te: space group I4/mmm, 5 atoms in the primitive cell, 22.00 Å³ per atom, 6.60 g/cm³", "Neighbours: La has 4 O at 2.37 Å and 4 Te at 3.57 Å [LaO₄Te₄ square antiprism]. O has 4 La at 2.37 Å. Te has 8 La at 3.57 Å. The shortest La–La distance is 3.75 Å.", "Formation energy: −3.115 eV per atom, from double hcp La (space group P6_3/mmc), O₂ molecules and trigonal Te (space group P3_121).", "Magnetism: no moments survive from a start with parallel spins.", "Band gap (MS2): 2.27 eV, indirect, from a point near k = (0.29, 0, 0) to a point near k = (0.38, 0.37, 1). The least direct gap is 2.42 eV, at Γ. Spin–orbit coupling, which is left out, may narrow this gap. In our tests on 257 tellurides, pooled over methods from PBE and r²SCAN to hybrids and G₀W₀, it took 0.2 eV off the gap in the median, and up to 0.6. Here k is in the reciprocal axes of the conventional cell."]}, "run_times": {"this_calculation": ["VASP, MS2 single point, 2 runs (5 atoms): 74 s (200 k-points) and 82 s (75 k-points, spin-polarised, light settings) on 4 vCPUs (AMD EPYC).", "The learned potential PET-OMat, finite-difference Hessian to precondition DFT's relaxation, 2 runs (5 atoms): 9 to 13 s each on 4 vCPUs (Intel Xeon).", "VASP, MS2 relaxation, 2 runs (5 atoms, 3 steps): 2.0 min (75 k-points) and 3.2 min (200 k-points) on 4 vCPUs (AMD EPYC).", "VASP, MS2 single point with band energies (5 atoms, 100 k-points, bands at 88 k-points): 4.2 min on 4 vCPUs (AMD EPYC).", "Together these used 49 vCPU-minutes."]}}